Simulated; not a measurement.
{"material": "amorphous In₁₁Se₈₉", "nominal_atomic_percent": {"In": 11.0, "Se": 89.0}, "how_its_cells_were_made": "A learned potential (a NEP) cooled 6 melts of about 100 atoms (starting temperature 1200 K) at 0.7 K/ps, under 0.3 GPa, and another, PET-MAD, annealed them. VASP, in r²SCAN+rVV10 without spin, then relaxed each glass's atoms and volume at 0 K. The melts were cooled under a load, which was chosen to bring six trial glasses near their measured densities. So fast a quench leaves more disorder than a real glass has, and the composition may really crystallise or unmix.", "cell": "Number 5 of 6. One cell's values scatter about the glass's.", "atoms_in_the_cell": {"In": 12, "Se": 91}, "structure": {"method": "A learned potential's quench, last relaxed in r²SCAN+rVV10 by our DFT code.", "cubic_cell_side_angstrom": 14.61, "positions_angstrom": {"In": [[5.7, 10.16, 12.95], [6.98, 10.33, 1.82], [14.08, 9.15, 0.07], [3.44, 13.34, 13.24], [13.98, 12.43, 12.92], [1.59, 2.6, 14.29], [4.21, 9.13, 4.98], [1.29, 13.57, 9.77], [1.84, 9.74, 8.03], [7.63, 13.13, 12.58], [2.8, 12.83, 6.71], [5.07, 12.54, 9.82]], "Se": [[14.58, 8.66, 12.19], [3.42, 14.1, 1.06], [7.81, 8.12, 0.75], [1.5, 8.76, 5.47], [10.89, 13.89, 4.11], [7.23, 12.94, 7.97], [3.27, 8.37, 1.21], [7.5, 2.42, 12.27], [1.2, 14.29, 12.26], [4.85, 6.93, 2.2], [13.68, 3.29, 14.25], [9.39, 3.54, 8.66], [11.3, 8.73, 0.11], [3.52, 14.43, 8.62], [4.64, 4.13, 9.34], [6.56, 2.55, 14.42], [13.63, 5.53, 13.56], [4.86, 10.82, 3.19], [5.8, 1.62, 2.82], [10.57, 14.31, 9.09], [8.25, 14.51, 9.48], [10.99, 8.0, 2.37], [12.94, 10.67, 3.89], [10.99, 8.55, 10.1], [7.79, 6.28, 5.13], [2.7, 13.9, 4.44], [0.49, 11.93, 7.74], [8.97, 3.82, 2.44], [4.19, 6.57, 4.42], [4.25, 10.67, 7.23], [9.31, 10.96, 13.11], [1.44, 7.33, 8.83], [4.38, 4.57, 13.1], [9.11, 0.74, 12.57], [3.1, 2.83, 12.21], [1.95, 6.68, 6.57], [7.25, 8.55, 5.52], [1.68, 2.74, 3.08], [10.88, 1.12, 0.81], [11.29, 12.73, 10.65], [6.15, 12.12, 0.06], [4.26, 2.73, 5.97], [8.7, 2.76, 6.42], [0.07, 7.79, 2.25], [6.99, 10.95, 10.84], [12.74, 9.36, 5.83], [5.33, 14.34, 11.75], [11.38, 4.59, 8.17], [6.16, 7.74, 13.71], [7.15, 13.31, 4.25], [13.6, 10.54, 11.14], [1.99, 6.95, 14.38], [14.49, 2.45, 6.39], [3.11, 3.73, 1.48], [1.27, 0.4, 1.25], [11.89, 13.98, 12.59], [6.08, 14.04, 6.2], [2.84, 11.1, 10.48], [5.95, 5.97, 9.92], [13.73, 4.29, 5.14], [3.07, 10.69, 12.8], [9.39, 11.29, 2.45], [5.7, 2.66, 7.85], [7.94, 0.73, 3.35], [11.07, 3.4, 1.44], [0.99, 4.89, 3.88], [11.75, 0.72, 5.73], [9.1, 6.3, 12.4], [13.88, 0.45, 8.91], [10.5, 9.78, 6.5], [12.49, 5.38, 11.5], [12.23, 14.45, 2.23], [3.27, 6.58, 12.43], [10.81, 6.71, 7.3], [5.55, 3.51, 4.17], [1.43, 3.33, 7.96], [10.59, 11.2, 0.4], [13.56, 2.09, 10.5], [12.76, 6.47, 2.42], [10.44, 4.38, 12.05], [14.03, 12.67, 4.34], [8.98, 7.19, 10.26], [10.41, 10.4, 8.78], [1.63, 11.93, 3.73], [14.53, 11.6, 0.63], [10.68, 2.77, 5.26], [10.15, 6.33, 5.05], [5.28, 7.91, 8.73], [0.07, 4.1, 9.65], [7.3, 8.75, 7.87], [7.51, 4.52, 0.73]]}}, "density": {"method": "The volume that VASP's r²SCAN+rVV10 gave after the learned potential's quench.", "known_error": "It was about 4% under the measured density in 32 chalcogenide glasses and films.", "g_per_cm3": 4.56}, "thermal_conductivity": {"method": "Calculated by the harmonic theory of Allen and Feldman, in r²SCAN+rVV10 without spin, by our plane-wave PAW DFT code. That relaxed the cell's atoms again at its volume, to 0.003 eV/Å, and found its force constants by perturbation theory, at 300 eV and Γ. They were interpolated to 4×4×4 wavevectors. The long-ranged forces of the Born charges are left out in this cell, where the filled and empty levels at that k-point, which may be a defect's, lie within 0.5 eV, and the levels there are smeared by 0.05 eV. A mode's diffusivity sums its couplings to the others by the heat flux, and we gave that sum's delta function a Gaussian's standard deviation of 0.34 meV, which is four spacings of the lower half of the modes. The modes have Bose–Einstein statistics, and the structure is frozen at every temperature. Anharmonicity, the long free paths of sound waves, any electrons' heat and a film's interfaces are left out.", "known_error": "It usually reads low, and it failed its check on changes. For about 35 chalcogenide glasses and films at room temperature, it gave a median of about 0.75 of the measured value, and 0.6 to 1.15 for eight in ten. Most bulk selenides read about 0.7, as did Ge₂Sb₂Te₅, the best-measured film, while one laboratory's films and two Te-rich glasses mostly read high. It followed the changes among bulk Ge–Ga–Se glasses, but among like tellurides it did worse than assuming none. Other temperatures are unchecked, and many such glasses soften or crystallise below 600 K.", "at_300_k_w_per_m_k": 0.125, "along_x_y_and_z_at_300_k_w_per_m_k": [0.135, 0.114, 0.127], "by_temperature_w_per_m_k": {"100 K": 0.117, "150 K": 0.122, "200 K": 0.124, "250 K": 0.125, "300 K": 0.125, "400 K": 0.126, "500 K": 0.126, "600 K": 0.126}}, "run_times": ["r²SCAN+rVV10 relaxation, perturbation theory and Allen–Feldman sums in our DFT code (103 atoms): 1,632 s on 16 vCPUs (AMD EPYC)."]}